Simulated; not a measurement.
{"formula": "SrTiN2", "space_group": "P4/nmm", "property": "point defect", "of": {"defect": "O on N's site", "site": ["N", "2c", 0.25, 0.25, 0.6765]}, "method": {"name": "HSE06 supercell at one k-point, with the atoms held where r²SCAN left them after a search in PBEsol, and corrected for its size", "program": "VASP 6.6.1, with our DFT code for the band gap and the permittivities, and pydefect 0.10.1 for the correction", "known_error": "Twenty donors' levels were 0.13 eV from measured ones on average, but the eight deeper than 0.1 eV were 0.3 off and the worst 1.2."}, "notes": ["Only the nearest neighbours are listed, so longer bonds may be left out.", "A shallow level's depth isn't the hybrid's own, since the model takes its mass and permittivity from the study in r²SCAN.", "The remaining notes are on the crystal's structure and ground state.", "The gap in r²SCAN is typically 20 to 30% too narrow, by our tests."], "caution": "Some of these results are doubtful; see the notes after them.", "structure": {"origin_choice": 2, "cell": {"a": 3.879, "c": 7.706}, "sites": [["Sr", "2c", 0.25, 0.25, 0.3382], ["Ti", "2c", 0.25, 0.25, 0.9133], ["N", "2a", 0.75, 0.25, 0], ["N", "2c", 0.25, 0.25, 0.6765]], "relaxed_in": "r²SCAN", "starting_structure": "a calculated one from the Materials Project"}, "values": {"host_band_gap_eV": 1.96, "stable_charges": [1, 0], "further_charges_may_be_stable": true, "transition_levels": [{"charges": "+1/0", "above_valence_band_eV": 1.96, "below_conduction_band_eV": 0.0, "kind": "shallow donor"}]}, "ground_state": {"method": "r²SCAN", "program": "our DFT code", "energy_above_hull_meV_per_atom": 0, "magnetic_order": "none"}, "notes_on_the_results": {"notes": ["Charges from +1 to −1 were calculated, in a supercell of 64 atoms whose images lie 10.9 Å apart. There, at one mean-value k-point, away from Γ, VASP relaxed ten defect structures with PBEsol, and then, with r²SCAN, the best at each charge that the defect held. A relaxation stops, often at its first step in the second functional, once it is predicted to gain under 4 meV more in the first or 8 meV in the second, and that gain is counted. One that runs out of steps may have up to 50 meV left. The size correction (after Kumagai and Oba) uses a static permittivity of 19 to 28 by axis. Of two sites it is on the one that is lowest at a charge of +1, by 0.64 eV in PBEsol. Its other charges were started only there, and on another site its levels may differ.", "VASP then ran HSE06 on two of the defect's structures and on the perfect cell, with the atoms held. Those are the states that were stable in r²SCAN or might become so, and the hybrid hasn't tested any other charge. The valence-band top is the perfect cell's highest level, moved by r²SCAN's step from its k-point to the true top, and the gap of 2.0 eV is HSE06's by our DFT code.", "As the Fermi level rises through the gap, the defect's charge goes from +1 to 0. (+1/0) is shallow: no deeper state of its electron was found, and a hydrogen-like model with a calculated band mass of 0.32 free-electron masses binds it by under 0.01 eV. No negative state was found to be stable in the gap.", "Counting from the valence-band top, the study from r²SCAN's energies, in the same gap, has (+1/0) shallow, under 0.01 eV from the conduction-band bottom by a hydrogen-like model.", "At a charge of +1, it has 1 Ti at 1.87 Å and 1 Sr at 2.59 Å, where N had 1 Ti at 1.82 Å and 1 Sr at 2.61 Å.", "In HSE06 some of the charge is in a band at a charge of 0, so that state is left out.", "At a charge of −1 the extra electrons spread widely from each of the search's usual starting structures that settled in PBEsol, whose conduction band lies too low. So three distorted starting structures were relaxed again at a k-point where that band lies 0.54 eV higher. None gave a settled structure with those electrons localised in the gap. A DX centre isn't ruled out.", "These further numbers aren't settled. A state at a charge of 0 isn't counted, since some of the charge is in a band. If it is counted, then by HSE06's own states, at +1 and 0, (+1/0) lies 0.46 eV inside the conduction band. The energy of so spread an electron depends on the cell. At its one k-point, the perfect crystal's lowest empty level lies 0.72 eV above the conduction-band bottom, and the electron gains up to 0.14 eV by exchange with itself."]}, "run_times": {"this_property": ["Our DFT code, r²SCAN single point (8 atoms, 72 k-points): 4 s on 4 vCPUs (AMD EPYC).", "Our DFT code, HSE06 single point with band energies (8 atoms, 128 k-points, bands at 4 k-points): 36 s on 16 vCPUs (Intel Xeon).", "Our DFT code, r²SCAN single point with band energies (8 atoms, 216 k-points, bands at 4 k-points): 6 s on 4 vCPUs (Intel Xeon 6975P-C).", "Our DFT code, r²SCAN DFPT Γ-point phonons, permittivity and Born charges with their ground state (8 atoms, 192 k-points, further k-points of its own for the field's response): 53 s on 4 vCPUs (Intel Xeon 6975P-C).", "pydefect, finite-size charge corrections, 10 runs: 2 to 5 s each on 4 vCPUs, summing to 23 s.", "Its runs, timed or not, include those on the perfect crystal, and the semilocal search for the defect's structures."]}}